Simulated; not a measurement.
{"formula": "Cs2NpO2Br4", "space_group": "C2/m", "property": "relaxed structure and formation energy", "method": {"name": "r²SCAN+rVV10", "program": "dft", "known_error": "On compounds of Pa to Cm in our tests, with or without rVV10, it missed over 50 measured formation enthalpies by 0.07 to 0.08 eV per atom and 147 volumes by 2.2% on average."}, "notes": ["A learned potential took the relaxation's first steps, and DFT finished it. No distortion of lower symmetry was looked for, except any that an order of spins or orbitals brings, so the crystal may be unstable against one.", "The values with spin–orbit coupling rest on a further run, with no atom moved and the spins started along c. All the others leave it out. With Pa to Cm we haven't tested the coupling's effect on the formation energy against measurement, and it can differ much between functionals and between programs.", "The hull is built from a list of measured and predicted phases of these elements, in the same method. Most of those were relaxed by a learned potential and then loosely by DFT, which in a few left the potential's cell as it was.", "In our tests the cohesive energies of Th to Cm missed by up to 1 eV per atom.", "The formation energy is relative to bcc Cs, α-Np, O₂ molecules and solid Br₂.", "A partly filled 5f shell has several states in r²SCAN, and a calculation can end in one that is up to 0.1 eV per atom above the lowest, with another gap and another ranking of the magnetic orders.", "The moments on neptunium are the spins alone, without the orbital moment, which opposes the spin and is usually as large or larger. The real moments on neptunium, and their order, may be quite different, or they may vanish.", "Neptunium has no stable isotope, so this crystal is radioactive.", "Its gap is called direct or indirect in the zone of the magnetic cell, which is twice as large as the crystal's primitive cell and folds its bands. r²SCAN puts the filled 5f levels of neptunium too high and the empty ones too low, so the real gap may be much wider than r²SCAN's, as it was by 1.5 to 2 eV in our tests of three dioxides.", "With spin–orbit coupling a gap in r²SCAN+rVV10 is usually too narrow, so it needn't be nearer the real one than the gap without.", "r²SCAN+rVV10 can choose the wrong magnetic order, or give one to a crystal that really has none."], "caution": "Some of these results are doubtful; see the notes after them.", "structure": {"cell": {"a": 12.203, "b": 7.897, "c": 6.071, "beta": 103.18}, "sites": [["Cs", "4i", 0.3298, 0, 0.6698], ["Np", "2a", 0, 0, 0], ["O", "4i", 0.1172, 0, 0.2312], ["Br", "8j", 0.1014, 0.2559, 0.7955]], "relaxed_in": "r²SCAN+rVV10", "before_relaxation": {"source": "a calculated one, made by putting other elements into a structure from the Materials Project or the Crystallography Open Database and relaxing it with the learned potential PET-OMat", "space_group": "C2/m", "cell": {"a": 12.796, "b": 8.238, "c": 6.216, "beta": 97.38}, "sites": [["Cs", "4i", 0.337, 0, 0.6938], ["Np", "2a", 0, 0, 0], ["O", "4i", 0.1061, 0, 0.2173], ["Br", "8j", 0.1026, 0.249, 0.7929]]}}, "values": {"formation_energy_eV_per_atom": -2.188, "energy_above_hull_meV_per_atom": 7, "cohesive_energy_eV_per_atom": 4.2, "band_gap_eV": 1.34, "gap_is_direct": true, "least_direct_gap_eV": 1.34, "density_g_per_cm3": 4.98, "volume_Å3_per_atom": 31.64, "magnetic_order": "antiferromagnetic", "kind_of_order_is_decided_in_this_method": false, "net_moment_μB_per_formula_unit": 0.0, "formation_energy_with_spin_orbit_eV_per_atom": -2.198, "band_gap_with_spin_orbit_eV": 0.99, "dimensions_of_bonding": 3, "is_polar": false, "nearest_neighbours_Å": {"Np–O": 1.76, "Np–Br": 2.8, "Cs–O": 3.27}, "neighbours": {"Cs": "1 O at 3.27 Å and 8 Br at 3.66 to 3.76 Å", "Np": "2 O at 1.76 Å (180° apart) and 4 Br at 2.80 Å [NpO₂Br₄ octahedron, uneven bonds]", "O": "1 Np at 1.76 Å and 1 Cs at 3.27 Å", "Br": "1 Np at 2.80 Å and 4 Cs at 3.66 to 3.76 Å"}, "lowest_mixture_of_other_formulas": [{"formula": "Cs7Np3O6Br12", "space_group": "I-43d", "share_of_atoms": 0.691, "formation_energy_eV_per_atom": -2.261, "structure_is_by_analogy": true}, {"formula": "CsBr3", "space_group": "Pnma", "share_of_atoms": 0.198, "formation_energy_eV_per_atom": -1.102, "structure_is_from": "the Materials Project"}, {"formula": "NpO2", "space_group": "Fm-3m", "share_of_atoms": 0.111, "formation_energy_eV_per_atom": -3.705, "structure_is_from": "the Materials Project"}], "energy_above_that_mixture_meV_per_atom": 5}, "notes_on_the_results": {"notes": ["The lowest orders that were compared lie within 1 meV per magnetic atom of each other, so in this method the crystal would order only below about 10 K, if at all, unless other pairs of spins couple more strongly.", "The crystal lies 7 meV per atom above another structure of this formula, one built by analogy with a form of Cs₂UO₂Br₄, in space group P2_1/c. That structure has a formation energy of −2.194 eV per atom and 32.4 Å³ per atom, and is listed with 18 atoms in its primitive cell. On its own mesh of k-points, that structure's gap is 1.4 eV in r²SCAN+rVV10 (a full calculation may find another magnetic order, and a gap that differs by about 1 eV).", "The magnetic order is undecided, since the lowest states are too close to rank with confidence.", "The gap depends on the order: in r²SCAN+rVV10 and on the same k-points, another state, with a net moment of 1.0 μB per formula unit, has a gap that is 0.09 eV narrower."]}, "run_times": {"relaxation_and_ground_state": ["The learned potential PET-OMat, first guess at the structure, which DFT may not use (9 atoms): 8 s on 4 vCPUs (AMD EPYC).", "r²SCAN+rVV10 single point, 12 runs: from 14 s (9 atoms, 32 k-points, spin-polarised, light settings) to 43 s (9 atoms, 30 k-points, spin-polarised, light settings) on 4 vCPUs, summing to 6.0 min.", "r²SCAN+rVV10 single point, 22 runs (spin-polarised): from 10 s (9 atoms, 64 k-points, light settings) to 82 s (18 atoms, 108 k-points) on 16 vCPUs, summing to 10 min.", "r²SCAN+rVV10 relaxation, 3 runs (spin-polarised): from 50 s (18 atoms, 18 k-points, 2 steps) to 1.9 min (18 atoms, 18 k-points, 9 steps) on 16 vCPUs (Intel Xeon), summing to 3.6 min.", "r²SCAN+rVV10 single point with band energies, 3 runs (18 atoms, spin-polarised): from 36 s (12 k-points, bands at 13 k-points) to 88 s (108 k-points, bands at 16 k-points) on 16 vCPUs (Intel Xeon), summing to 3.5 min.", "r²SCAN+rVV10+SOC single point with band energies, 2 runs (18 atoms, 12 k-points): 3.4 min (bands at 13 k-points) and 19 min (with a search for the band edges over many further k-points) on 16 vCPUs (Intel Xeon).", "Together these used 11 vCPU-hours."]}}